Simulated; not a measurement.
{"formula": "Pa3Ru2RhGa3", "space_group": "P-62m", "property": "relaxed structure and formation energy", "method": {"name": "r²SCAN", "program": "dft", "known_error": "On compounds of Pa to Cm in our tests, with or without rVV10, it missed over 50 measured formation enthalpies by 0.07 to 0.08 eV per atom and 147 volumes by 2.2% on average. Its competing phases and elements may have used any of our builds. Put on one zero, their energies agreed within 0.13 meV per atom in nine of ten, but about one magnetic run in fifty ended in another state."}, "notes": ["A learned potential took the relaxation's first steps, and DFT finished it. No distortion of lower symmetry was looked for, except any that an order of spins or orbitals brings, so the crystal may be unstable against one.", "The values with spin–orbit coupling rest on a further run, with no atom moved. All the others leave it out. With Pa to Cm we haven't tested the coupling's effect on the formation energy against measurement, and it can differ much between functionals and between programs.", "The hull is built from a list of measured and predicted phases of these elements, in the same method. Most of those were relaxed by a learned potential and then loosely by DFT, which in a few left the potential's cell as it was.", "In our tests the cohesive energies of 22 transition metals missed by 0.4 eV per atom on average, and a compound carries its elements' errors in proportion.", "In our tests the cohesive energies of Th to Cm missed by up to 1 eV per atom.", "The states at the Fermi level are averaged over about 0.1 eV.", "Our list of phases has no other structure of this formula, so none was compared.", "Few compounds of Pa have been made, so a missing competing phase is likelier than usual.", "Protactinium has no stable isotope, so this crystal is radioactive.", "DFT can miss strong correlation in the 5f bands of protactinium, so the real states at the Fermi level may be quite different."], "structure": {"cell": {"a": 7.023, "c": 3.939}, "sites": [["Pa", "3f", 0.4186, 0, 0], ["Ru", "2d", "1/3", "2/3", 0.5], ["Rh", "1a", 0, 0, 0], ["Ga", "3g", 0.7596, 0, 0.5]], "relaxed_in": "r²SCAN", "before_relaxation": {"source": "a calculated one from the Alexandria database", "space_group": "P-62m", "cell": {"a": 7.061, "c": 3.964}, "sites": [["Pa", "3f", 0.4175, 0, 0], ["Ru", "2d", "1/3", "2/3", 0.5], ["Rh", "1a", 0, 0, 0], ["Ga", "3g", 0.7577, 0, 0.5]]}}, "values": {"formation_energy_eV_per_atom": -0.728, "energy_above_hull_meV_per_atom": 0, "cohesive_energy_eV_per_atom": 5.8, "band_gap_eV": 0.0, "states_at_fermi_level_per_eV_per_atom": 0.69, "unenhanced_sommerfeld_coefficient_mJ_per_K2_per_mol_of_atoms": 1.63, "density_g_per_cm3": 11.92, "volume_Å3_per_atom": 18.69, "magnetic_order": "none", "formation_energy_with_spin_orbit_eV_per_atom": -0.761, "band_gap_with_spin_orbit_eV": 0.0, "states_at_fermi_level_with_spin_orbit_per_eV_per_atom": 0.7, "dimensions_of_bonding": 3, "is_polar": false, "nearest_neighbours_Å": {"Rh–Ga": 2.59, "Ru–Ga": 2.73, "Pa–Ru": 2.88}, "neighbours": {"Pa": "4 Ru at 2.88 Å, 1 Rh at 2.94 Å, 6 Ga (2 at 3.10 and 4 at 3.23 Å) and 4 Pa at 3.65 Å", "Ru": "3 Ga at 2.73 Å and 6 Pa at 2.88 Å", "Rh": "6 Ga at 2.59 Å and 3 Pa at 2.94 Å", "Ga": "2 Rh at 2.59 Å, 2 Ru at 2.73 Å, 2 Ga at 2.92 Å and 6 Pa (2 at 3.10 and 4 at 3.23 Å)"}, "shortest_distances_of_other_pairs_Å": {"Ru–Ru": 3.94, "Rh–Rh": 3.94}, "lowest_mixture_of_other_formulas": [{"formula": "PaRuGa", "space_group": "P-62m", "share_of_atoms": 0.667, "formation_energy_eV_per_atom": -0.629, "structure_is_by_analogy": true}, {"formula": "PaRhGa", "space_group": "P-62m", "share_of_atoms": 0.333, "formation_energy_eV_per_atom": -0.845, "structure_is_by_analogy": true}], "energy_above_that_mixture_meV_per_atom": -27}, "notes_on_the_results": {"notes": ["The formation energy is relative to tetragonal Pa, hcp Ru, fcc Rh and α-Ga.", "No lower state came from starting with parallel or opposed spins."]}, "run_times": {"relaxation_and_ground_state": ["The learned potential PET-MAD, first guess at the structure, which DFT may not use (9 atoms): 18 s on 4 vCPUs (AMD EPYC).", "r²SCAN single point, 11 runs: from 12 s (9 atoms, 225 k-points, light settings) to 57 s (18 atoms, 5×5×5 k-mesh, spin-polarised, light settings) on 4 vCPUs (Intel Xeon), summing to 4.4 min.", "r²SCAN single point, 3 runs (18 atoms, spin-polarised, light settings): from 48 s to 53 s (both of those: 180 k-points) on 16 vCPUs (Intel Xeon), summing to 2.5 min.", "r²SCAN relaxation (9 atoms, 270 k-points, 6 steps): 35 s on 4 vCPUs (Intel Xeon).", "r²SCAN single point with band energies (9 atoms, 360 k-points, bands at 144 k-points): 19 s on 16 vCPUs (Intel Xeon).", "r²SCAN single point with density of states (9 atoms, 128 k-points, 1,024-point k-mesh for the density of states): 29 s on 4 vCPUs (Intel Xeon).", "r²SCAN+SOC single point with density of states (9 atoms, 128 k-points, 1,024-point k-mesh for the density of states): 48 s on 16 vCPUs (Intel Xeon).", "Together these used 81 vCPU-minutes."]}}